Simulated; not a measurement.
{"title": "On HfF₄(100) with one added HfF₄ unit, one Hf atom takes 1 C₂H₅ in exchange for the surface's halide", "sort": "ligand exchange", "process": "A model of a step in thermal atomic layer etching. Materials and reagents are varied systematically, so this pair needn't be a known or workable etch.", "surface": "HfF₄(100) with one added HfF₄ unit. The reacting atom is the added Hf. As prepared it has 6 F as neighbours, of which 2 F are terminal. But the starting surface here is a rebuilt form that a search found, 0.09 eV below the prepared one in r²SCAN+rVV10, in which the Hf atom has 6 F as neighbours.", "notation": "Each energy is that of its equation's right side less the left, so it's negative where energy is released. What isn't in square brackets is a gas.", "series": [{"series": "On fluorides and fluorinated surfaces, a metal atom takes 1 C₂H₅ in exchange for the surface's halide", "what_changes": "the surface", "here": "HfF₄(100) with one added HfF₄ unit"}, {"series": "On surfaces of HfF₄, a metal atom takes 1 C₂H₅ in exchange for the surface's halide", "what_changes": "the face or the site", "here": "HfF₄(100) with one added HfF₄ unit"}, {"series": "On HfF₄(100) with one added HfF₄ unit, one Hf atom takes 1 of an anionic ligand in exchange for the surface's halide", "what_changes": "the ligand", "here": "C₂H₅"}, {"series": "On HfF₄(100) with one added HfF₄ unit, one Hf atom takes one C₂H₅ after another", "what_changes": "their number", "here": 1}], "method": {"slab": "The slab was cut from the crystal, at r²SCAN+rVV10's lattice, as a stoichiometric and nonpolar one whose ending the learned potential PET-MAD chose. Both its sides were relaxed in r²SCAN+rVV10 before its lowest atoms were held. One formula unit was then put on top, in the lowest place that the potential found, as a model of a rough surface. A search with that potential then led to a lower form of its top, which DFT confirmed and relaxed. For this record DFT relaxed all but the 54 held atoms of the slab's 165 (Hf₃₃F₁₃₂), in a periodic cell of 12.51 by 12.51 Å at 104° (1.52 nm²) that is 35 Å high.", "dft": "Plane-wave PAW DFT in our DFT code, with a cutoff of 570 eV (around which the plane waves fade out), the Γ point alone, Gaussian smearing of 0.02 eV and a dipole correction. Each gas is one molecule in a box, at the same cutoff. Structures were converged on r²SCAN+rVV10's own forces, to 0.03 eV/Å unless a doubt says otherwise, by our optimiser, in which a learned potential only chooses the next point. Each energy is then a single point with a search for lower electronic states, magnetic ones included. The values in HSE06-D3(BJ), rev-vdW-DF2, RPBE and ωB97M-V are such single points on r²SCAN+rVV10's structures, and not those methods' own minima or saddles. RPBE has no dispersion term, so can put a state that dispersion binds, as it does a large adsorbed molecule, far too high.", "search": "Each changed surface was searched with the potential PET-MAD-S 1.6, learned from r²SCAN without spin, with D3(BJ) added, in 144 to 480 relaxations from random starts, short hot dynamics, ligands placed anew and hops of anions. Only forms in which every ligand is whole and bonded to the reacting atom, and no other metal atom has moved by over 1.6 Å, were counted. Those counts include a deeper search, from new starts and with more moves of anions, for the surface without its Hf atom and 4 F. For the surface with 1 C₂H₅ on its Hf atom and 1 F fewer, DFT also relaxed a form that was found from another start, or on the matching slab of Zr. The vacancy was also searched without the limit on moves, which gained 0.1 eV at most. More starts were then made from these states' forms and their relatives' (with other ligands, or more or fewer, on this slab or a like one), and most were first relaxed and ranked with a second learned potential. Such a start led DFT to the given form of [the starting surface]. This record's counts and times leave out that ranking, and the starts that weren't kept. Molecules' shapes and spins were searched with the learned potential OrbMol-v2. DFT relaxed the lowest one or few of each, and its own lowest is given. A lower form may exist.", "crystal": "The bulk crystal is HfF₄ in the space group C2/c, relaxed in r²SCAN+rVV10, with a 3×3×4 mesh of k-points."}, "known_errors": ["This sort missed our check against the temperatures at which chlorosilanes and TiCl₄ begin to etch fluoride powders, which tests only an order. Over 17 cases, the energy of an atom's whole removal from one flat face in r²SCAN+rVV10 put 28 of 38 like pairs (74%) in the measured order, where the mark was 75% and chance gives 50%. Those cases rest on seven slabs, and no other ligand or sort of surface was tested.", "A search with twice the effort and another seed led DFT to a form of one of the changed surfaces over 0.1 eV lower in 11 of 46 repeated cases (by up to 1.33 eV). Those repeats were made without any deeper search. On halides, slabs with 1.5 to 2.1 times the atoms changed 12 cases' energies by 0.076 eV on average (2.1% of their mean size), and by at most 0.22. VASP, on the same structures and where it found the same total moments, changed 26 cases' energies by 0.035 eV on average (1.3% of their mean size), and by at most 0.18. A finer k-mesh changed 24 cases' energies by 0.007 eV on average (0.2% of their mean size), and by at most 0.08.", "With two or more ligands on the atom, one search alone can miss a far lower form. ", "Molecules and crystals passed our check of the changes between like cases, against measured or tabulated enthalpies, which include the vibrations that these energies lack. r²SCAN+rVV10's mean errors, with their shares of the enthalpies' mean size, were 0.17 eV (5%) for 19 sublimations of halides, 0.10 eV (9%) for 13 gaseous dimers and adducts, 0.31 eV (33%) for 9 gas reactions that each exchange two to four F for Cl (half of it from InF₃ alone) and 0.33 eV (35%) for 4 reactions that form gaseous acetylacetonates. In the first two groups its values mostly lie above the enthalpies. On r²SCAN+rVV10's structures the four shares were 4, 8, 50 and 52% in HSE06-D3(BJ); 11, 10, 39 and 46% in rev-vdW-DF2; 43, 42, 41 and 53% in RPBE; 4, 5, 35 and 24% in ωB97M-V.", "Energies are electronic ones, extrapolated to no smearing, with no zero-point, thermal or entropy terms and no spin–orbit coupling. They hold for this slab and coverage, and the slab's size wasn't varied for this case.", "These are differences between minima. No barrier was calculated, nor any decomposition of the ligands, and each gas is the one written molecule, though some would condense or form larger ones."], "values": [{"quantity": "energy to take up the last ligand from its acid", "definition": "[the starting surface] + C₂H₆ → [the surface with 1 C₂H₅ on its Hf atom and 1 F fewer] + HF", "eV": {"r²SCAN+rVV10": 2.26, "HSE06-D3(BJ)": 1.96, "rev-vdW-DF2": 2.03, "RPBE": 1.75, "ωB97M-V": 2.26}, "agreement": "The 4 methods with dispersion agree on the sign, and span 0.30 eV, or 13% of r²SCAN+rVV10's value. RPBE, without dispersion, has the same sign as r²SCAN+rVV10."}, {"quantity": "energy for the atom to leave with its ligands", "definition": "[the surface with 1 C₂H₅ on its Hf atom and 1 F fewer] → [the surface without its Hf atom and 4 F] + HfF₃(C₂H₅)", "eV": {"r²SCAN+rVV10": 2.3, "HSE06-D3(BJ)": 1.88, "rev-vdW-DF2": 1.5, "RPBE": -0.22, "ωB97M-V": 2.31}, "agreement": "The 4 methods with dispersion agree on the sign, and span 0.81 eV, or 35% of r²SCAN+rVV10's value. RPBE, without dispersion, has the opposite sign to r²SCAN+rVV10."}, {"quantity": "energy for the atom to leave as its plain halide", "definition": "[the starting surface] → [the surface without its Hf atom and 4 F] + HfF₄", "eV": {"r²SCAN+rVV10": 2.21, "HSE06-D3(BJ)": 1.61, "rev-vdW-DF2": 1.27, "RPBE": -0.78, "ωB97M-V": 2.27}, "agreement": "The 4 methods with dispersion agree on the sign, and span 1.00 eV, or 45% of r²SCAN+rVV10's value. RPBE, without dispersion, has the opposite sign to r²SCAN+rVV10."}, {"quantity": "energy of the whole removal from this site", "definition": "[the starting surface] + C₂H₆ → [the surface without its Hf atom and 4 F] + HfF₃(C₂H₅) + HF", "eV": {"r²SCAN+rVV10": 4.56, "HSE06-D3(BJ)": 3.84, "rev-vdW-DF2": 3.54, "RPBE": 1.53, "ωB97M-V": 4.57}, "agreement": "The 4 methods with dispersion agree on the sign, and span 1.03 eV, or 23% of r²SCAN+rVV10's value. RPBE, without dispersion, has the same sign as r²SCAN+rVV10."}, {"quantity": "energy of the whole removal from the bulk crystal", "definition": "[one Hf atom's share of the bulk crystal] + C₂H₆ → HfF₃(C₂H₅) + HF", "eV": {"r²SCAN+rVV10": 5.07, "HSE06-D3(BJ)": 4.61, "rev-vdW-DF2": 4.25, "RPBE": 2.8, "ωB97M-V": 5.07}, "agreement": "The 4 methods with dispersion agree on the sign, and span 0.82 eV, or 16% of r²SCAN+rVV10's value. RPBE, without dispersion, has the same sign as r²SCAN+rVV10."}, {"quantity": "energy to take up the last ligand from another reagent", "definition": "[the starting surface] + Zn(C₂H₅)₂ → [the surface with 1 C₂H₅ on its Hf atom and 1 F fewer] + ZnF(C₂H₅)", "eV": {"r²SCAN+rVV10": 0.94, "HSE06-D3(BJ)": 0.74, "rev-vdW-DF2": 0.77, "RPBE": 0.47, "ωB97M-V": 0.99}, "agreement": "The 4 methods with dispersion agree on the sign, and span 0.25 eV, or 27% of r²SCAN+rVV10's value. RPBE, without dispersion, has the same sign as r²SCAN+rVV10."}, {"quantity": "energy of the whole removal from this site by that reagent", "definition": "[the starting surface] + Zn(C₂H₅)₂ → [the surface without its Hf atom and 4 F] + HfF₃(C₂H₅) + ZnF(C₂H₅)", "eV": {"r²SCAN+rVV10": 3.24, "HSE06-D3(BJ)": 2.62, "rev-vdW-DF2": 2.27, "RPBE": 0.25, "ωB97M-V": 3.3}, "agreement": "The 4 methods with dispersion agree on the sign, and span 1.03 eV, or 32% of r²SCAN+rVV10's value. RPBE, without dispersion, has the same sign as r²SCAN+rVV10."}], "notes": ["HSE06-D3(BJ), rev-vdW-DF2 and above all RPBE put the prepared surface below the rebuilt one, which shifts their values wherever only one side is rebuilt.", "In the search for the surface with 1 C₂H₅ on its Hf atom and 1 F fewer, the learned potential met a form 0.55 eV below the given one, in which a ligand broke up or bonded to another atom than a metal's, and which DFT didn't calculate. That potential is unreliable where electrons pass to such a metal: it put a hydride on ZrF₄ 2.2 eV lower with its H moved to an F, which in r²SCAN+rVV10 is 2.7 eV higher."], "states": {"about": "All of these are r²SCAN+rVV10's, unless a key names another method. An atom's number is its place in the cell, and a bonded neighbour is any atom within about 1.3 times the sum of the covalent radii. A slab's gap and edges are those of the whole thin slab at its k-points, surface states and underside included, so they aren't the material's own. Where a molecule has no bound empty level, its LUMO is a state of its box. The dipole is the whole cell's, and is positive where its positive end is on top. Numbers differ from state to state. Positions are those of the reacting atom, its ligands and their bonded neighbours, or of the atoms around a vacancy, with the vacuum along +z.", "each": [{"state": "the starting surface", "formula": "Hf₃₃F₁₃₂", "other_starts_relaxed_by_dft_lie_higher_by_eV": [0.09], "bonded_neighbours_Å": {"Hf161": "F165 1.88, F150 1.98, F163 2.03, F162 2.05, F144 2.06, F164 2.07"}, "bonds_that_tie_it_to_the_surface_Å": {"Hf161": [1.98, 2.03, 2.05, 2.06, 2.07]}, "bader_charges_e": {"Hf161": 2.91}, "gap_eV": {"r²SCAN+rVV10": 5.83, "HSE06-D3(BJ)": 7.43}, "band_edges_from_the_vacuum_eV": {"r²SCAN+rVV10": {"highest_filled": -10.15, "lowest_empty": -4.32}, "HSE06-D3(BJ)": {"highest_filled": -11.32, "lowest_empty": -3.89}}, "dipole_e_Å": 0.37, "positions_Å": "F144 2.66 -0.51 17.29; F150 2.11 -2.61 18.68; Hf161 2.89 -0.89 19.29; F162 3.44 1.08 19.09; F163 0.98 -0.21 19.30; F164 4.79 -1.47 18.71; F165 3.14 -1.11 21.14"}, {"state": "the surface with 1 C₂H₅ on its Hf atom and 1 F fewer", "formula": "Hf₃₃C₂H₅F₁₃₁", "other_starts_relaxed_by_dft_lie_higher_by_eV": [0.22, 0.34, 0.49, 0.67], "bonded_neighbours_Å": {"Hf161": "F162 1.89, F150 2.06, F163 2.13, F144 2.14, F164 2.25, C165 2.16, C166 2.56, H169 2.18"}, "bonds_that_tie_it_to_the_surface_Å": {"Hf161": [2.06, 2.13, 2.14, 2.25]}, "ligands'_bonds_to_metal_atoms_Å": ["C₂H₅: C165–Hf161 2.16, C166–Hf161 2.56, H169–Hf161 2.18"], "rise_from_its_starting_place_Å": 0.43, "bader_charges_e": {"Hf161": 2.67, "C165": -0.4, "sum over the ligands": -0.37}, "gap_eV": {"r²SCAN+rVV10": 2.46, "HSE06-D3(BJ)": 3.47}, "band_edges_from_the_vacuum_eV": {"r²SCAN+rVV10": {"highest_filled": -6.82, "lowest_empty": -4.36}, "HSE06-D3(BJ)": {"highest_filled": -7.43, "lowest_empty": -3.96}}, "dipole_e_Å": 0.35, "positions_Å": "F144 3.37 0.76 18.58; F150 2.26 -2.33 18.30; Hf161 2.96 -1.01 19.72; F162 4.08 -0.21 21.01; F163 1.09 -0.13 19.20; F164 4.88 -1.67 18.76; C165 1.84 -2.00 21.27; C166 3.00 -2.99 21.35; H167 0.91 -2.46 20.93; H168 1.68 -1.45 22.20; H169 3.75 -2.89 20.50; H170 2.70 -4.03 21.22; H171 3.62 -2.86 22.23"}, {"state": "C₂H₆", "formula": "C₂H₆", "bonded_neighbours_Å": {"H1": "C2 1.09"}, "bader_charges_e": {"H1": -0.02, "C2": 0.06}}, {"state": "HF", "formula": "HF", "bonded_neighbours_Å": {"H1": "F2 0.92"}, "bader_charges_e": {"H1": 0.72, "F2": -0.72}}, {"state": "the surface without its Hf atom and 4 F", "formula": "Hf₃₂F₁₂₈", "other_starts_relaxed_by_dft_lie_higher_by_eV": [0.29], "bonded_neighbours_Å": {"F144": "Hf24 1.88", "F149": "Hf32 1.87", "F160": "Hf29 1.87", "Hf24": "F144 1.88, F145 1.91, F123 2.11, F118 2.12, F132 2.16, F117 2.19, F133 2.23", "Hf25": "F143 1.87, F133 2.01, F119 2.02, F110 2.02, F124 2.04, F116 2.11", "Hf32": "F149 1.87, F111 2.06, F138 2.06, F135 2.07, F115 2.09, F140 2.13, F137 2.18", "Hf27": "8 F at 2.06 to 2.13"}, "gap_eV": {"r²SCAN+rVV10": 6.04, "HSE06-D3(BJ)": 7.61}, "dipole_e_Å": 0.0, "positions_Å": "Hf24 2.93 2.69 17.87; Hf25 -0.49 0.46 17.83; Hf27 2.47 -0.37 15.09; Hf32 2.19 -4.04 16.97; F144 3.65 1.93 19.43; F149 2.15 -3.84 18.83; F160 5.85 -2.02 18.85"}, {"state": "HfF₃(C₂H₅)", "formula": "HfC₂H₅F₃", "bonded_neighbours_Å": {"Hf1": "F4 1.89, F2 1.89, F3 1.89, C5 2.18"}, "bader_charges_e": {"Hf1": 2.6, "F2": -0.71, "F3": -0.71, "F4": -0.71, "C5": -0.47}, "homo_lumo_gap_eV": {"r²SCAN+rVV10": 5.52, "HSE06-D3(BJ)": 6.49}, "positions_Å": "Hf1 8.52 8.82 7.78; F2 6.79 9.38 7.27; F3 9.29 9.89 9.14; F4 9.68 8.53 6.32; C5 8.21 6.88 8.73; C6 7.27 7.04 9.94; H7 7.78 6.18 8.00; H8 9.17 6.46 9.03; H9 6.30 7.45 9.66; H10 7.70 7.71 10.70; H11 7.08 6.08 10.44"}, {"state": "HfF₄", "formula": "HfF₄", "bonded_neighbours_Å": {"Hf1": "F5 1.89, F2 1.89, F4 1.89, F3 1.89"}, "bader_charges_e": {"Hf1": 2.78, "F5": -0.69}}, {"state": "Zn(C₂H₅)₂", "formula": "ZnC₄H₁₀", "bonded_neighbours_Å": {"Zn1": "C2 1.93, C9 1.93"}, "bader_charges_e": {"Zn1": 0.78, "C9": -0.31}}, {"state": "ZnF(C₂H₅)", "formula": "ZnC₂H₅F", "bonded_neighbours_Å": {"Zn1": "F2 1.74, C3 1.90"}, "bader_charges_e": {"Zn1": 0.99, "F2": -0.72, "C3": -0.27}}]}, "run_times": ["r²SCAN+rVV10 relaxation in our DFT code, with the learned potential PET-MAD choosing the steps, 11 runs (160 to 171 atoms): 95 to 1,007 s each on 16 vCPUs (AMD EPYC, AMD EPYC 9755, Intel Xeon).", "r²SCAN+rVV10 single point in our DFT code, with a search for lower electronic states, 11 runs (160 to 171 atoms): 277 to 744 s each on 16 vCPUs (AMD EPYC, AMD EPYC 9755, Intel Xeon).", "search for low forms with the learned potential PET-MAD and D3(BJ), 5 runs (160 to 171 atoms): 3,097 to 6,063 s each on 16 vCPUs (AMD EPYC).", "search for low forms with the learned potential PET-MAD and D3(BJ) (165 atoms): 3,298 s on 32 vCPUs (AMD EPYC).", "rev-vdW-DF2 single point in our DFT code, with a search for lower electronic states, 4 runs (160 to 171 atoms): 113 to 202 s each on 16 vCPUs (AMD EPYC, AMD EPYC 9755, Intel Xeon).", "RPBE single point in our DFT code, with a search for lower electronic states, 4 runs (160 to 171 atoms): 76 to 244 s each on 16 vCPUs (AMD EPYC, AMD EPYC 9755).", "HSE06-D3(BJ) single point in our DFT code, with a search for lower electronic states, 2 runs (165 to 171 atoms): 26 to 36 s each on one H100.", "ωB97M-V single point in our DFT code, with a search for lower electronic states, 2 runs (165 to 171 atoms): 86 to 98 s each on one H100.", "search for a molecule's low forms with the learned potential OrbMol-v2, 6 runs (2 to 15 atoms): 11 to 43 s each on 8 vCPUs (AMD EPYC, Intel Xeon).", "r²SCAN+rVV10 relaxation of a molecule in our DFT code, with the learned potential OrbMol-v2 choosing the steps, 6 runs (2 to 15 atoms): 12 to 30 s each on 16 vCPUs (AMD EPYC).", "r²SCAN+rVV10 single point of a molecule in our DFT code, with a search for lower electronic states, 6 runs (2 to 15 atoms): 32 to 57 s each on 8 vCPUs (AMD EPYC).", "rev-vdW-DF2 single point of a molecule in our DFT code, with a search for lower electronic states, 6 runs (2 to 15 atoms): 18 to 36 s each on 8 vCPUs (AMD EPYC).", "RPBE single point of a molecule in our DFT code, with a search for lower electronic states, 6 runs (2 to 15 atoms): 9 to 19 s each on 8 vCPUs (AMD EPYC).", "HSE06-D3(BJ) single point of a molecule in our DFT code, with a search for lower electronic states, 2 runs (2 to 8 atoms): 19 to 24 s each on 8 vCPUs (AMD EPYC).", "ωB97M-V single point of a molecule in our DFT code, with a search for lower electronic states, 2 runs (2 to 8 atoms): 65 to 66 s each on 8 vCPUs (AMD EPYC).", "HSE06-D3(BJ) single point in our DFT code, with a search for lower electronic states, 2 runs (160 atoms): 26 to 27 s each on one H200.", "ωB97M-V single point in our DFT code, with a search for lower electronic states, 2 runs (160 atoms): 71 to 72 s each on one H200.", "HSE06-D3(BJ) single point of a molecule in our DFT code, with a search for lower electronic states (11 atoms): 9 s on one H100.", "ωB97M-V single point of a molecule in our DFT code, with a search for lower electronic states, 3 runs (9 to 15 atoms): 15 to 28 s each on one H200.", "HSE06-D3(BJ) single point of a molecule in our DFT code, with a search for lower electronic states, 3 runs (5 to 15 atoms): 10 to 13 s each on one H200.", "ωB97M-V single point of a molecule in our DFT code, with a search for lower electronic states (5 atoms): 17 s on one H100.", "r²SCAN+rVV10 single point of the bulk crystal in our DFT code, with a search for lower electronic states (30 atoms): 32 s on 16 vCPUs (AMD EPYC).", "rev-vdW-DF2 single point of the bulk crystal in our DFT code, with a search for lower electronic states (30 atoms): 13 s on 16 vCPUs (AMD EPYC).", "RPBE single point of the bulk crystal in our DFT code, with a search for lower electronic states (30 atoms): 12 s on 16 vCPUs (AMD EPYC).", "HSE06-D3(BJ) single point of the bulk crystal in our DFT code, with a search for lower electronic states (30 atoms): 26 s on one H200.", "ωB97M-V single point of the bulk crystal in our DFT code, with a search for lower electronic states (30 atoms): 43 s on one H200."]}